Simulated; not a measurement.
{"formula": "C16H13Cl2FN2OS", "space_group": "P-1", "property": "electric field gradients and quadrupole couplings", "method": {"name": "r²SCAN+rVV10", "program": "dft", "known_error": "In our tests on 74 crystals, 83 quadrupole couplings of various elements lay typically 10% from the measured ones, and within 25% four times in five, though small ones can be far off."}, "notes": ["The gradients are for atoms at rest. Vzz is the tensor's principal value of largest size. A coupling is the size of eQVzz/h, for the isotope's tabulated quadrupole moment Q (Stone, IAEA, INDC(NDS)-0833, 2021). A site's number counts its element's sites in the structure's order.", "Our tests had no ²H, and no ¹⁴N in a molecule. Where water or a CH₃, NH₃ or NH₄ group turns, a measured coupling is an average, and can be far smaller.", "The remaining notes are on the crystal's structure and ground state.", "In a crystal of molecules, the gap in r²SCAN+rVV10 was typically 35 to 45% narrower than by G₀W₀ in our tests."], "caution": "Some of these results are doubtful; see the notes after them.", "structure": {"cell": {"a": 6.893, "b": 8.699, "c": 13.801, "alpha": 103.03, "beta": 101.29, "gamma": 99.25}, "sites": [["C", "2i", 0.0213, 0.367, 0.251], ["C", "2i", 0.0255, 0.6705, 0.1568], ["C", "2i", 0.1082, 0.2038, 0.3632], ["C", "2i", 0.1164, 0.3782, 0.364], ["C", "2i", 0.1667, 0.4301, 0.1945], ["C", "2i", 0.1738, 0.9694, 0.4249], ["C", "2i", 0.1758, 0.5644, 0.1573], ["C", "2i", 0.1924, 0.1378, 0.4465], ["C", "2i", 0.1946, 0.8775, 0.8818], ["C", "2i", 0.247, 0.8976, 0.4989], ["C", "2i", 0.2593, 0.0576, 0.915], ["C", "2i", 0.2895, 0.2271, 0.5476], ["C", "2i", 0.343, 0.5878, 0.1117], ["C", "2i", 0.3459, -0.0121, 0.5983], ["C", "2i", 0.3662, 0.154, 0.6223], ["C", "2i", 0.4551, 0.4719, 0.1137], ["H", "2i", 0.0693, 0.3431, 0.7896], ["H", "2i", 0.0288, 0.4323, 0.415], ["H", "2i", 0.0753, 0.3586, 0.9198], ["H", "2i", 0.1068, 0.5738, 0.7568], ["H", "2i", 0.1001, 0.8953, 0.3482], ["H", "2i", 0.1009, 0.7976, 0.1755], ["H", "2i", 0.1541, 0.1061, 0.9572], ["H", "2i", 0.257, 0.11, 0.8503], ["H", "2i", 0.2698, 0.4513, 0.3894], ["H", "2i", 0.3729, 0.6856, 0.0763], ["H", "2i", 0.4095, 0.0915, 0.9666], ["H", "2i", 0.4425, 0.2275, 0.699], ["H", "2i", 0.4138, 0.5427, 0.9164], ["O", "2i", 0.2558, 0.7884, 0.9329], ["N", "2i", 0.0088, 0.1047, 0.2762], ["N", "2i", 0.0561, 0.8096, 0.7901], ["S", "2i", 0.3583, 0.3322, 0.1708], ["Cl", "2i", 0.3203, 0.4353, 0.5886], ["Cl", "2i", 0.443, 0.8933, 0.6874], ["F", "2i", 0.223, 0.7363, 0.4751]], "relaxed_in": "r²SCAN+rVV10", "starting_structure": "a measured one from the Crystallography Open Database"}, "values": {"sites": {"C1": {"Vzz_1e21_V_per_m2": 2.9, "asymmetry": 0.45}, "C2": {"Vzz_1e21_V_per_m2": 0.72, "asymmetry": 0.14}, "C3": {"Vzz_1e21_V_per_m2": 1.88, "asymmetry": 0.27}, "C4": {"Vzz_1e21_V_per_m2": 1.38, "asymmetry": 0.47}, "C5": {"Vzz_1e21_V_per_m2": 1.73, "asymmetry": 0.95}, "C6": {"Vzz_1e21_V_per_m2": 2.25, "asymmetry": 0.23}, "C7": {"Vzz_1e21_V_per_m2": 2.07, "asymmetry": 0.18}, "C8": {"Vzz_1e21_V_per_m2": 1.75, "asymmetry": 0.26}, "C9": {"Vzz_1e21_V_per_m2": 3.38, "asymmetry": 0.83}, "C10": {"Vzz_1e21_V_per_m2": 3.97, "asymmetry": 0.93}, "C11": {"Vzz_1e21_V_per_m2": 1.06, "asymmetry": 0.82}, "C12": {"Vzz_1e21_V_per_m2": -2.98, "asymmetry": 0.95}, "C13": {"Vzz_1e21_V_per_m2": 2.11, "asymmetry": 0.19}, "C14": {"Vzz_1e21_V_per_m2": -2.85, "asymmetry": 0.88}, "C15": {"Vzz_1e21_V_per_m2": 2.15, "asymmetry": 0.33}, "C16": {"Vzz_1e21_V_per_m2": -2.45, "asymmetry": 0.2}, "H1": {"Vzz_1e21_V_per_m2": 2.82, "asymmetry": 0.03, "isotope": "2H", "quadrupole_coupling_size_MHz": 0.195, "highest_NQR_line_MHz": 0.148}, "H2": {"Vzz_1e21_V_per_m2": 2.75, "asymmetry": 0.03, "isotope": "2H", "quadrupole_coupling_size_MHz": 0.19, "highest_NQR_line_MHz": 0.144}, "H3": {"Vzz_1e21_V_per_m2": 2.73, "asymmetry": 0.03, "isotope": "2H", "quadrupole_coupling_size_MHz": 0.189, "highest_NQR_line_MHz": 0.143}, "H4": {"Vzz_1e21_V_per_m2": 2.68, "asymmetry": 0.05, "isotope": "2H", "quadrupole_coupling_size_MHz": 0.186, "highest_NQR_line_MHz": 0.141}, "H5": {"Vzz_1e21_V_per_m2": 2.85, "asymmetry": 0.06, "isotope": "2H", "quadrupole_coupling_size_MHz": 0.197, "highest_NQR_line_MHz": 0.151}, "H6": {"Vzz_1e21_V_per_m2": 2.77, "asymmetry": 0.02, "isotope": "2H", "quadrupole_coupling_size_MHz": 0.191, "highest_NQR_line_MHz": 0.145}, "H7": {"Vzz_1e21_V_per_m2": 2.78, "asymmetry": 0.03, "isotope": "2H", "quadrupole_coupling_size_MHz": 0.192, "highest_NQR_line_MHz": 0.146}, "H8": {"Vzz_1e21_V_per_m2": 2.85, "asymmetry": 0.03, "isotope": "2H", "quadrupole_coupling_size_MHz": 0.197, "highest_NQR_line_MHz": 0.149}, "H9": {"Vzz_1e21_V_per_m2": 2.75, "asymmetry": 0.03, "isotope": "2H", "quadrupole_coupling_size_MHz": 0.19, "highest_NQR_line_MHz": 0.144}, "H10": {"Vzz_1e21_V_per_m2": 2.84, "asymmetry": 0.07, "isotope": "2H", "quadrupole_coupling_size_MHz": 0.196, "highest_NQR_line_MHz": 0.15}, "H11": {"Vzz_1e21_V_per_m2": 2.7, "asymmetry": 0.04, "isotope": "2H", "quadrupole_coupling_size_MHz": 0.187, "highest_NQR_line_MHz": 0.142}, "H12": {"Vzz_1e21_V_per_m2": 2.77, "asymmetry": 0.08, "isotope": "2H", "quadrupole_coupling_size_MHz": 0.192, "highest_NQR_line_MHz": 0.147}, "H13": {"Vzz_1e21_V_per_m2": 2.93, "asymmetry": 0.06, "isotope": "2H", "quadrupole_coupling_size_MHz": 0.202, "highest_NQR_line_MHz": 0.155}, "O": {"Vzz_1e21_V_per_m2": -15.4, "asymmetry": 0.15, "isotope": "17O", "quadrupole_coupling_size_MHz": 9.52, "highest_NQR_line_MHz": 2.84}, "N1": {"Vzz_1e21_V_per_m2": -10.4, "asymmetry": 0.35, "isotope": "14N", "quadrupole_coupling_size_MHz": 5.14, "highest_NQR_line_MHz": 4.31}, "N2": {"Vzz_1e21_V_per_m2": -9.32, "asymmetry": 0.5, "isotope": "14N", "quadrupole_coupling_size_MHz": 4.61, "highest_NQR_line_MHz": 4.03}, "S": {"Vzz_1e21_V_per_m2": 16.2, "asymmetry": 0.55, "isotope": "33S", "quadrupole_coupling_size_MHz": 27.2, "highest_NQR_line_MHz": 14.2}, "Cl1": {"Vzz_1e21_V_per_m2": 36.1, "asymmetry": 0.18, "Vzz_axis": "towards a neighbouring C", "isotope": "35Cl", "quadrupole_coupling_size_MHz": 71.4, "highest_NQR_line_MHz": 35.9}, "Cl2": {"Vzz_1e21_V_per_m2": 36.6, "asymmetry": 0.1, "Vzz_axis": "towards a neighbouring C", "isotope": "35Cl", "quadrupole_coupling_size_MHz": 72.4, "highest_NQR_line_MHz": 36.2}, "F": {"Vzz_1e21_V_per_m2": 27.7, "asymmetry": 0.18}}}, "ground_state": {"method": "r²SCAN+rVV10", "program": "dft", "energy_above_hull_meV_per_atom": 318, "magnetic_order": "none"}, "notes_on_the_results": {"notes": ["By Löwdin's projections, Cl1's p orbital along the axis of Vzz holds 1.26 electrons, and the two across it 1.93 each on average; Cl2's p orbital along the axis of Vzz holds 1.25 electrons, and the two across it 1.93 each on average. These counts move charge from anions to cations, so they compare only between sites with like neighbours, and to about 0.03 electron. In our tests such counts followed large changes of a gradient, but not always those of about 10%.", "Where the asymmetry is near 1, Vzz's sign and axis say little.", "The remaining notes are on the crystal's structure and ground state.", "Its volume ends 7% smaller than in the measured structure from which it began. The calculation leaves out thermal and zero-point expansion."]}, "run_times": {"this_property": ["r²SCAN+rVV10 single point with electric field gradients (72 atoms, 72 k-points): 50 s on 16 vCPUs (Intel Xeon).", "r²SCAN+rVV10 single point (72 atoms, 72 k-points): 97 s on 16 vCPUs (Intel Xeon).", "Together these used 39 vCPU-minutes."]}}